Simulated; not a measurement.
{"formula": "TlPtIO6", "space_group": "P312", "property": "electric field gradients and quadrupole couplings", "method": {"name": "r²SCAN", "program": "dft", "known_error": "In our tests on 74 crystals, 83 quadrupole couplings of various elements lay typically 10% from the measured ones, and within 25% four times in five, though small ones can be far off."}, "notes": ["The gradients are for atoms at rest. Vzz is the tensor's principal value of largest size. A coupling is the size of eQVzz/h, for the isotope's tabulated quadrupole moment Q (Stone, IAEA, INDC(NDS)-0833, 2021).", "Spin–orbit coupling is left out, which can move the gradients at and beside Tl, Pt and I. In our tests it moved some heavy elements' by next to nothing, and Bi's in Bi₂Se₃ by over half.", "We haven't compared a gradient at Tl with measurement, so the known error doesn't cover it.", "The remaining notes are on the crystal's structure and ground state.", "In our tests on compounds of Rh, Ir, Pd, Pt or Au with oxygen or a halogen, the gap in r²SCAN was typically 30 to 50% narrower than HSE06's, which may itself be too wide.", "With spin–orbit coupling a gap in r²SCAN is usually too narrow, so it needn't be nearer the real one than the gap without."], "structure": {"cell": {"a": 5.192, "c": 6.287}, "sites": [["Tl", "1a", 0, 0, 0], ["Pt", "1d", "1/3", "2/3", 0.5], ["I", "1f", "2/3", "1/3", 0.5], ["O", "6l", 0.375, 0.0139, 0.6701]], "relaxed_in": "r²SCAN", "starting_structure": "a calculated one from the Alexandria database"}, "values": {"sites": {"Tl": {"Vzz_1e21_V_per_m2": -12.2, "asymmetry": 0.0}, "Pt": {"Vzz_1e21_V_per_m2": null}, "I": {"Vzz_1e21_V_per_m2": 8.5, "asymmetry": 0.0, "Vzz_axis": "along c", "isotope": "127I", "quadrupole_coupling_size_MHz": 141, "highest_NQR_line_MHz": 42.4}, "O": {"Vzz_1e21_V_per_m2": -15.3, "asymmetry": 0.66, "isotope": "17O", "quadrupole_coupling_size_MHz": 9.49, "highest_NQR_line_MHz": 2.66}}}, "ground_state": {"method": "r²SCAN", "program": "dft", "energy_above_hull_meV_per_atom": 90, "magnetic_order": "none"}, "notes_on_the_results": {"notes": ["In 10²¹ V/m², Vzz comes out as +2.52 (asymmetry 0.00) at Pt. That isn't given as a value, since it's what is left of large parts that cancel, on which our codes have disagreed.", "By Löwdin's projections, I's p orbital along the axis of Vzz holds 0.82 electrons, and the two across it 0.85 each on average. These counts move charge from anions to cations, so they compare only between sites with like neighbours, and to about 0.03 electron. In our tests an imbalance of under 0.2 electron followed the gradient poorly."]}, "run_times": {"this_property": ["r²SCAN single point with electric field gradients (9 atoms, 294 k-points): 8 s on 4 vCPUs (AMD EPYC).", "r²SCAN single point (9 atoms, 294 k-points): 10 s on 4 vCPUs (AMD EPYC).", "Together these used 72 vCPU-seconds."]}}